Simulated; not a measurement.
{"formula": "Fe2GeO5", "space_group": "P-1", "property": "infrared spectrum", "method": {"name": "r²SCAN+U (U = 2.5 eV on Fe), from the harmonic vibrations at Γ and the Born charges, with those charges from Berry phases, and with the electronic permittivity in HSE06", "program": "dft", "known_error": "In our tests of r²SCAN on 200 measured infrared and Raman lines of 41 crystals, half of the frequencies were within 1.6% and nine in ten within 7%, soft ones worst, but no intensity was compared with a measurement; none of those tests was on a magnet."}, "notes": ["In our tests HSE06's electronic permittivity was 5% below the measured one in MnO, and 7 to 25% below PBEsol+U's in four oxides.", "By symmetry, the optical modes are 48Ag, seen in Raman spectra alone; and 45Au, seen in infrared spectra alone.", "Only a few kinds of bond are examined in naming a mode's motion, so it may also stretch others.", "The lines are at their harmonic, transverse frequencies. Stability away from Γ wasn't calculated. Intensities are areas, averaged over directions and for a mole of the formula as it's written. A relative one has the largest as 100, and is null where symmetry forbids the line. Only the main shares of the kinetic energy are given.", "The remaining notes are on the crystal's structure and ground state.", "In our tests on oxides, the gap in r²SCAN with a U missed measured ones by 0.5 eV on average, and was about as often too wide as too narrow.", "r²SCAN+U can choose the wrong magnetic order, or give one to a crystal that really has none."], "caution": "Some of these results are doubtful; see the notes after them.", "structure": {"cell": {"a": 5.939, "b": 7.556, "c": 8.384, "alpha": 74.11, "beta": 90.43, "gamma": 78.92}, "sites": [["Fe", "2i", 0.0402, 0.3327, 0.2962], ["Fe", "2i", 0.1348, 0.905, 0.3827], ["Fe", "2i", 0.3308, 0.1131, 0.0795], ["Fe", "2i", 0.4503, 0.7049, 0.6984], ["Ge", "2i", 0.2101, 0.7035, 0.0626], ["Ge", "2i", 0.3163, 0.2889, 0.6662], ["O", "2i", 0.0337, 0.2948, 0.0566], ["O", "2i", 0.0706, 0.2827, 0.5522], ["O", "2i", 0.1378, 0.8775, 0.6301], ["O", "2i", 0.1632, 0.8949, 0.1497], ["O", "2i", 0.2614, 0.4982, 0.7281], ["O", "2i", 0.2591, 0.5014, 0.235], ["O", "2i", 0.3168, 0.1251, 0.3139], ["O", "2i", 0.3733, 0.1047, 0.8519], ["O", "2i", 0.4419, 0.7148, 0.9345], ["O", "2i", 0.4465, 0.7281, 0.4558]], "relaxed_in": "r²SCAN+U (U = 2.5 eV on Fe)", "starting_structure": "a calculated one from the Materials Cloud three-dimensional crystals database, as copied in the data set Massive Atomic Diversity"}, "values": {"infrared_active_lines": 45, "strongest_line_cm-1": 724, "its_intensity_km_per_mol": 578, "total_intensity_km_per_mol": 7281, "highest_polar_longitudinal_frequency_cm-1": 851, "lines": [{"frequency_cm-1": 102, "symmetry": "Ag", "relative_intensity": null, "raman_active": true, "kinetic_energy": "Fe 44%, Ge 33%, O 24%"}, {"frequency_cm-1": 109, "symmetry": "Ag", "relative_intensity": null, "raman_active": true, "kinetic_energy": "Fe 57%, Ge 30%"}, {"frequency_cm-1": 126, "symmetry": "Ag", "relative_intensity": null, "raman_active": true, "kinetic_energy": "Fe 73%"}, {"frequency_cm-1": 128, "symmetry": "Au", "relative_intensity": 4, "raman_active": false, "kinetic_energy": "Fe 83%"}, {"frequency_cm-1": 134, "symmetry": "Au", "relative_intensity": 0, "raman_active": false, "kinetic_energy": "Fe 52%, Ge 33%"}, {"frequency_cm-1": 134, "symmetry": "Ag", "relative_intensity": null, "raman_active": true, "kinetic_energy": "Fe 75%"}, {"frequency_cm-1": 140, "symmetry": "Ag", "relative_intensity": null, "raman_active": true, "kinetic_energy": "Fe 41%, Ge 35%, O 24%"}, {"frequency_cm-1": 153, "symmetry": "Au", "relative_intensity": 2, "raman_active": false, "kinetic_energy": "Fe 78%, O 16%"}, {"frequency_cm-1": 156, "symmetry": "Ag", "relative_intensity": null, "raman_active": true, "kinetic_energy": "Fe 57%, Ge 29%"}, {"frequency_cm-1": 162, "symmetry": "Au", "relative_intensity": 0, "raman_active": false, "kinetic_energy": "Fe 80%"}, {"frequency_cm-1": 165, "symmetry": "Ag", "relative_intensity": null, "raman_active": true, "kinetic_energy": "Fe 71%, Ge 16%"}, {"frequency_cm-1": 167, "symmetry": "Au", "relative_intensity": 4, "raman_active": false, "kinetic_energy": "Fe 44%, Ge 36%, O 20%"}, {"frequency_cm-1": 173, "symmetry": "Ag", "relative_intensity": null, "raman_active": true, "kinetic_energy": "Fe 47%, Ge 32%, O 21%"}, {"frequency_cm-1": 180, "symmetry": "Ag", "relative_intensity": null, "raman_active": true, "kinetic_energy": "Fe 50%, Ge 28%, O 22%"}, {"frequency_cm-1": 188, "symmetry": "Au", "relative_intensity": 9, "raman_active": false, "kinetic_energy": "Ge 49%, O 28%, Fe 23%"}, {"frequency_cm-1": 192, "symmetry": "Au", "relative_intensity": 5, "raman_active": false, "kinetic_energy": "Ge 44%, Fe 31%, O 25%"}, {"frequency_cm-1": 196, "symmetry": "Ag", "relative_intensity": null, "raman_active": true, "kinetic_energy": "Fe 49%, Ge 35%, O 16%"}, {"frequency_cm-1": 199, "symmetry": "Au", "relative_intensity": 12, "raman_active": false, "kinetic_energy": "O 46%, Fe 44%"}, {"frequency_cm-1": 212, "symmetry": "Ag", "relative_intensity": null, "raman_active": true, "kinetic_energy": "O 62%, Fe 22%, Ge 16%"}, {"frequency_cm-1": 218, "symmetry": "Au", "relative_intensity": 4, "raman_active": false, "kinetic_energy": "Fe 44%, O 43%"}, {"frequency_cm-1": 224, "symmetry": "Ag", "relative_intensity": null, "raman_active": true, "kinetic_energy": "O 45%, Fe 39%, Ge 17%"}, {"frequency_cm-1": 226, "symmetry": "Ag", "relative_intensity": null, "raman_active": true, "kinetic_energy": "O 44%, Fe 36%, Ge 20%"}, {"frequency_cm-1": 231, "symmetry": "Ag", "relative_intensity": null, "raman_active": true, "kinetic_energy": "O 41%, Fe 31%, Ge 28%"}, {"frequency_cm-1": 234, "symmetry": "Au", "relative_intensity": 7, "raman_active": false, "kinetic_energy": "Fe 47%, O 43%"}, {"frequency_cm-1": 238, "symmetry": "Au", "relative_intensity": 4, "raman_active": false, "kinetic_energy": "O 66%, Fe 27%"}, {"frequency_cm-1": 247, "symmetry": "Ag", "relative_intensity": null, "raman_active": true, "kinetic_energy": "Fe 50%, O 40%"}, {"frequency_cm-1": 251, "symmetry": "Ag", "relative_intensity": null, "raman_active": true, "kinetic_energy": "O 52%, Fe 32%, Ge 15%"}, {"frequency_cm-1": 256, "symmetry": "Au", "relative_intensity": 20, "raman_active": false, "kinetic_energy": "O 50%, Fe 36%"}, {"frequency_cm-1": 260, "symmetry": "Au", "relative_intensity": 6, "raman_active": false, "kinetic_energy": "O 49%, Fe 27%, Ge 24%"}, {"frequency_cm-1": 265, "symmetry": "Au", "relative_intensity": 20, "raman_active": false, "kinetic_energy": "O 54%, Fe 35%"}, {"frequency_cm-1": 266, "symmetry": "Ag", "relative_intensity": null, "raman_active": true, "kinetic_energy": "O 58%, Fe 30%"}, {"frequency_cm-1": 284, "symmetry": "Ag", "relative_intensity": null, "raman_active": true, "kinetic_energy": "O 61%, Fe 22%, Ge 17%"}, {"frequency_cm-1": 286, "symmetry": "Au", "relative_intensity": 3, "raman_active": false, "kinetic_energy": "O 56%, Fe 32%"}, {"frequency_cm-1": 290, "symmetry": "Au", "relative_intensity": 82, "raman_active": false, "kinetic_energy": "O 58%, Fe 33%"}, {"frequency_cm-1": 297, "symmetry": "Au", "relative_intensity": 61, "raman_active": false, "kinetic_energy": "O 73%, Fe 16%"}, {"frequency_cm-1": 303, "symmetry": "Ag", "relative_intensity": null, "raman_active": true, "kinetic_energy": "O 44%, Fe 42%"}, {"frequency_cm-1": 308, "symmetry": "Ag", "relative_intensity": null, "raman_active": true, "kinetic_energy": "O 59%, Fe 35%"}, {"frequency_cm-1": 309, "symmetry": "Au", "relative_intensity": 66, "raman_active": false, "kinetic_energy": "O 51%, Fe 45%"}, {"frequency_cm-1": 327, "symmetry": "Ag", "relative_intensity": null, "raman_active": true, "kinetic_energy": "O 82%"}, {"frequency_cm-1": 328, "symmetry": "Au", "relative_intensity": 14, "raman_active": false, "kinetic_energy": "O 44%, Fe 44%"}, {"frequency_cm-1": 330, "symmetry": "Ag", "relative_intensity": null, "raman_active": true, "kinetic_energy": "O 74%, Fe 22%"}, {"frequency_cm-1": 337, "symmetry": "Au", "relative_intensity": 8, "raman_active": false, "kinetic_energy": "O 62%, Fe 20%, Ge 18%"}, {"frequency_cm-1": 345, "symmetry": "Ag", "relative_intensity": null, "raman_active": true, "kinetic_energy": "O 80%, Fe 17%"}, {"frequency_cm-1": 346, "symmetry": "Au", "relative_intensity": 67, "raman_active": false, "kinetic_energy": "O 78%"}, {"frequency_cm-1": 350, "symmetry": "Au", "relative_intensity": 31, "raman_active": false, "kinetic_energy": "O 73%, Ge 15%"}, {"frequency_cm-1": 355, "symmetry": "Ag", "relative_intensity": null, "raman_active": true, "kinetic_energy": "O 82%, Fe 15%"}, {"frequency_cm-1": 358, "symmetry": "Ag", "relative_intensity": null, "raman_active": true, "kinetic_energy": "O 70%, Fe 23%"}, {"frequency_cm-1": 359, "symmetry": "Au", "relative_intensity": 28, "raman_active": false, "kinetic_energy": "Fe 46%, O 43%"}, {"frequency_cm-1": 366, "symmetry": "Au", "relative_intensity": 6, "raman_active": false, "kinetic_energy": "O 63%, Fe 20%, Ge 17%"}, {"frequency_cm-1": 371, "symmetry": "Ag", "relative_intensity": null, "raman_active": true, "kinetic_energy": "O 75%, Fe 19%"}, {"frequency_cm-1": 385, "symmetry": "Au", "relative_intensity": 35, "raman_active": false, "kinetic_energy": "O 82%"}, {"frequency_cm-1": 395, "symmetry": "Au", "relative_intensity": 14, "raman_active": false, "kinetic_energy": "O 80%"}, {"frequency_cm-1": 396, "symmetry": "Ag", "relative_intensity": null, "raman_active": true, "kinetic_energy": "O 76%, Fe 15%"}, {"frequency_cm-1": 407, "symmetry": "Au", "relative_intensity": 47, "raman_active": false, "kinetic_energy": "O 81%, Fe 15%"}, {"frequency_cm-1": 409, "symmetry": "Ag", "relative_intensity": null, "raman_active": true, "kinetic_energy": "O 52%, Fe 42%"}, {"frequency_cm-1": 417, "symmetry": "Au", "relative_intensity": 95, "raman_active": false, "kinetic_energy": "O 79%"}, {"frequency_cm-1": 419, "symmetry": "Ag", "relative_intensity": null, "raman_active": true, "kinetic_energy": "O 74%, Fe 16%"}, {"frequency_cm-1": 426, "symmetry": "Ag", "relative_intensity": null, "raman_active": true, "kinetic_energy": "O 78%, Fe 17%"}, {"frequency_cm-1": 428, "symmetry": "Au", "relative_intensity": 56, "raman_active": false, "kinetic_energy": "O 83%"}, {"frequency_cm-1": 434, "symmetry": "Ag", "relative_intensity": null, "raman_active": true, "kinetic_energy": "O 76%"}, {"frequency_cm-1": 441, "symmetry": "Ag", "relative_intensity": null, "raman_active": true, "kinetic_energy": "O 90%"}, {"frequency_cm-1": 444, "symmetry": "Au", "relative_intensity": 58, "raman_active": false, "kinetic_energy": "O 86%"}, {"frequency_cm-1": 447, "symmetry": "Ag", "relative_intensity": null, "raman_active": true, "kinetic_energy": "O 87%"}, {"frequency_cm-1": 450, "symmetry": "Au", "relative_intensity": 18, "raman_active": false, "kinetic_energy": "O 85%"}, {"frequency_cm-1": 467, "symmetry": "Ag", "relative_intensity": null, "raman_active": true, "kinetic_energy": "O 82%"}, {"frequency_cm-1": 469, "symmetry": "Au", "relative_intensity": 56, "raman_active": false, "kinetic_energy": "O 89%"}, {"frequency_cm-1": 470, "symmetry": "Ag", "relative_intensity": null, "raman_active": true, "kinetic_energy": "O 82%"}, {"frequency_cm-1": 479, "symmetry": "Au", "relative_intensity": 4, "raman_active": false, "kinetic_energy": "O 86%"}, {"frequency_cm-1": 486, "symmetry": "Ag", "relative_intensity": null, "raman_active": true, "kinetic_energy": "O 86%"}, {"frequency_cm-1": 490, "symmetry": "Au", "relative_intensity": 31, "raman_active": false, "kinetic_energy": "O 94%"}, {"frequency_cm-1": 504, "symmetry": "Ag", "relative_intensity": null, "raman_active": true, "kinetic_energy": "O 85%"}, {"frequency_cm-1": 525, "symmetry": "Au", "relative_intensity": 15, "raman_active": false, "kinetic_energy": "O 91%"}, {"frequency_cm-1": 525, "symmetry": "Ag", "relative_intensity": null, "raman_active": true, "kinetic_energy": "O 92%"}, {"frequency_cm-1": 534, "symmetry": "Au", "relative_intensity": 28, "raman_active": false, "kinetic_energy": "O 81%"}, {"frequency_cm-1": 546, "symmetry": "Ag", "relative_intensity": null, "raman_active": true, "kinetic_energy": "O 87%"}, {"frequency_cm-1": 552, "symmetry": "Au", "relative_intensity": 12, "raman_active": false, "kinetic_energy": "O 91%"}, {"frequency_cm-1": 563, "symmetry": "Ag", "relative_intensity": null, "raman_active": true, "kinetic_energy": "O 93%"}, {"frequency_cm-1": 704, "symmetry": "Au", "relative_intensity": 20, "raman_active": false, "kinetic_energy": "O 88%", "motion": "stretches Ge–O"}, {"frequency_cm-1": 707, "symmetry": "Ag", "relative_intensity": null, "raman_active": true, "kinetic_energy": "O 89%", "motion": "stretches Ge–O"}, {"frequency_cm-1": 712, "symmetry": "Au", "relative_intensity": 53, "raman_active": false, "kinetic_energy": "O 89%", "motion": "stretches Ge–O"}, {"frequency_cm-1": 721, "symmetry": "Ag", "relative_intensity": null, "raman_active": true, "kinetic_energy": "O 86%", "motion": "stretches Ge–O"}, {"frequency_cm-1": 724, "symmetry": "Au", "relative_intensity": 100, "raman_active": false, "kinetic_energy": "O 87%", "motion": "stretches Ge–O"}, {"frequency_cm-1": 726, "symmetry": "Ag", "relative_intensity": null, "raman_active": true, "kinetic_energy": "O 87%", "motion": "stretches Ge–O"}, {"frequency_cm-1": 732, "symmetry": "Ag", "relative_intensity": null, "raman_active": true, "kinetic_energy": "O 88%", "motion": "stretches Ge–O"}, {"frequency_cm-1": 741, "symmetry": "Ag", "relative_intensity": null, "raman_active": true, "kinetic_energy": "O 87%", "motion": "stretches Ge–O"}, {"frequency_cm-1": 742, "symmetry": "Au", "relative_intensity": 11, "raman_active": false, "kinetic_energy": "O 88%", "motion": "stretches Ge–O"}, {"frequency_cm-1": 758, "symmetry": "Au", "relative_intensity": 96, "raman_active": false, "kinetic_energy": "O 89%", "motion": "stretches Ge–O"}, {"frequency_cm-1": 775, "symmetry": "Ag", "relative_intensity": null, "raman_active": true, "kinetic_energy": "O 88%", "motion": "stretches Ge–O"}, {"frequency_cm-1": 787, "symmetry": "Au", "relative_intensity": 26, "raman_active": false, "kinetic_energy": "O 91%", "motion": "stretches Ge–O"}, {"frequency_cm-1": 791, "symmetry": "Au", "relative_intensity": 11, "raman_active": false, "kinetic_energy": "O 97%", "motion": "stretches Ge–O"}, {"frequency_cm-1": 800, "symmetry": "Ag", "relative_intensity": null, "raman_active": true, "kinetic_energy": "O 97%", "motion": "stretches Ge–O"}, {"frequency_cm-1": 809, "symmetry": "Au", "relative_intensity": 11, "raman_active": false, "kinetic_energy": "O 95%", "motion": "stretches Ge–O"}, {"frequency_cm-1": 812, "symmetry": "Ag", "relative_intensity": null, "raman_active": true, "kinetic_energy": "O 98%", "motion": "stretches Ge–O"}]}, "ground_state": {"method": "r²SCAN+U", "program": "dft", "energy_above_hull_meV_per_atom": 28, "magnetic_order": "ferrimagnetic"}, "notes_on_the_results": {"notes": ["The second strongest line, at 758 cm⁻¹, is 96% as strong as the strongest, so a small error could make them change places.", "The Born charges, as means over directions and each element's atoms, are 3.68 for Fe, 3.93 for Ge and −2.26 for O. A line's dipole needn't follow from the mean Born charges, since their principal values run from 3.05 to 4.81 for Fe and from −3.42 to −1.19 for O.", "The remaining notes are on the crystal's structure and ground state.", "Its opposed Fe moments are equal, as in an antiferromagnet, and it counts as ferrimagnetic only because no symmetry relates their sites.", "In rougher runs, whose k-points may differ, another magnetic order lies only 2.0 meV per Fe above the one that is given, and has a gap in r²SCAN+U that is about 0.3 eV wider."]}, "run_times": {"this_property": ["r²SCAN+U finite-difference Γ-point phonons with their ground state (32 atoms, 45 k-points, spin-polarised): 37 min on 16 vCPUs (AMD EPYC).", "r²SCAN+U single point with Berry-phase polarisation, 97 runs (32 atoms, 80 k-points, spin-polarised): 27 s to 1.8 min each on 16 vCPUs, summing to 94 min.", "HSE06 single point (32 atoms, 12 k-points, spin-polarised): 44 s on 16 vCPUs (AMD EPYC).", "HSE06 DFPT permittivity and Born charges with their ground state (32 atoms, 12 k-points, spin-polarised): 18 min on 32 vCPUs (Intel Xeon).", "Together these used 45 vCPU-hours."]}}